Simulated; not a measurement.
{"formula": "Sr2In3Ge2", "space_group": "C2/m", "property": "electric field gradients and quadrupole couplings", "method": {"name": "r²SCAN", "program": "dft", "known_error": "In our tests on 74 crystals, 83 quadrupole couplings of various elements lay typically 10% from the measured ones, and within 25% four times in five, though small ones can be far off."}, "notes": ["The gradients are for atoms at rest. Vzz is the tensor's principal value of largest size. A coupling is the size of eQVzz/h, for the isotope's tabulated quadrupole moment Q (Stone, IAEA, INDC(NDS)-0833, 2021). A site's number counts its element's sites in the structure's order.", "Spin–orbit coupling is left out, which can move the gradients at and beside In. In our tests it moved some heavy elements' by next to nothing, and Bi's in Bi₂Se₃ by over half."], "caution": "Some of these results are doubtful; see the notes after them.", "structure": {"cell": {"a": 11.289, "b": 4.558, "c": 7.456, "beta": 100.38}, "sites": [["Sr", "4i", 0.376, 0, 0.6696], ["In", "2a", 0, 0, 0], ["In", "4i", 0.3138, 0, 0.1374], ["Ge", "4i", 0.0877, 0, 0.6291]], "relaxed_in": "r²SCAN", "starting_structure": "a calculated one from the Alexandria database"}, "values": {"sites": {"Sr": {"Vzz_1e21_V_per_m2": 1.35, "asymmetry": 0.66, "isotope": "87Sr", "quadrupole_coupling_size_MHz": 9.93, "highest_NQR_line_MHz": 1.6}, "In1": {"Vzz_1e21_V_per_m2": 7.02, "asymmetry": 0.45, "Vzz_axis": "at 55° to its shortest bond (to Ge)", "isotope": "115In", "quadrupole_coupling_size_MHz": 131, "highest_NQR_line_MHz": 21.5}, "In2": {"Vzz_1e21_V_per_m2": 2.08, "asymmetry": 0.77, "Vzz_axis": "along b", "isotope": "115In", "quadrupole_coupling_size_MHz": 38.9, "highest_NQR_line_MHz": 6.15}, "Ge": {"Vzz_1e21_V_per_m2": 6.43, "asymmetry": 0.76, "isotope": "73Ge", "quadrupole_coupling_size_MHz": 30.5, "highest_NQR_line_MHz": 4.83}}}, "ground_state": {"method": "r²SCAN", "program": "dft", "energy_above_hull_meV_per_atom": 88, "magnetic_order": "none"}, "notes_on_the_results": {"notes": ["At In2, a coarser mesh of k-points changes the gradient by 6%.", "By Löwdin's projections, In1's p orbital along the axis of Vzz holds 0.51 electrons, and the two across it 0.63 each on average; In2's p orbital along the axis of Vzz holds 0.57 electrons, and the two across it 0.64 each on average. These counts move charge from anions to cations, so they compare only between sites with like neighbours, and to about 0.03 electron. In our tests an imbalance of under 0.2 electron followed the gradient poorly.", "At Sr and Ge, a coarser mesh of k-points may change the gradient by up to a quarter, or by 0.04 × 10²¹ V/m² where it is small."]}, "run_times": {"this_property": ["r²SCAN single point with electric field gradients, 2 runs (7 atoms): 17 s (1,120 k-points) and 27 s (2,160 k-points) on 16 vCPUs (AMD EPYC).", "r²SCAN single point (7 atoms, 576 k-points): 10 s on 16 vCPUs (AMD EPYC).", "Together these used 14 vCPU-minutes."]}}